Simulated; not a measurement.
{"formula": "KTlAl2Cl8", "space_group": "R-3", "property": "band gap", "method": {"name": "HSE06, without phonons or spin–orbit coupling, but for the values that name the coupling", "program": "dft", "known_error": "In our tests on ten halides of Tl or Pb, HSE06 without spin–orbit coupling missed the measured gap by 0.3 eV on average, either way."}, "notes": ["HSE06's band edges were sought on its k-mesh, at points where the ground state's bands lie at or near their edges, and where its own levels pointed to a narrower gap. So a place that symmetry doesn't fix is usually taken from those bands, and is only rough.", "The change that spin–orbit coupling makes to the gap is from HSE06 made self-consistent with it.", "In our tests on five halides of Tl or Pb, HSE06's gap with the coupling was 0.4 to 1.0 eV narrower than the measured one.", "Coordinates of k are in the reciprocal axes of the conventional cell."], "values": {"band_gap_eV": 6.56, "gap_type": "indirect", "valence_top_at": "near k = (0.2, 0.4, 1)", "conduction_bottom_at": "near k = (0, 0.33, 0.17)", "least_direct_gap_eV": 6.61, "least_direct_gap_at": "zone-boundary point k = (0, 0.5, 1)", "band_gap_with_spin_orbit_eV": 5.99, "least_direct_gap_with_spin_orbit_eV": 6.04}, "structure": {"cell": {"a": 6.6, "c": 26.787}, "sites": [["K", "3a", 0, 0, 0], ["Tl", "3b", 0, 0, 0.5], ["Al", "6c", 0, 0, 0.2411], ["Cl", "6c", 0, 0, 0.1613], ["Cl", "18f", -0.0003, 0.3982, 0.9347]], "relaxed_in": "r²SCAN+rVV10", "starting_structure": "a calculated one from the Alexandria database"}, "ground_state": {"method": "r²SCAN+rVV10", "program": "dft", "energy_above_hull_meV_per_atom": 9, "band_gap_eV": 5.78, "band_gap_with_spin_orbit_eV": 5.17, "magnetic_order": "none"}, "run_times": {"this_property": ["HSE06 single point with band energies, 2 runs (12 atoms): 9 s (25 k-points, bands at 5 k-points) and 16 s (16 k-points, bands at 4 k-points) on 16 vCPUs.", "HSE06+SOC single point with band energies (12 atoms, 16 k-points, bands at 4 k-points): 1.9 min on 16 vCPUs (Intel Xeon).", "Together these used 38 vCPU-minutes."]}}